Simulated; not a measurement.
{"formula": "SrPd", "space_group": "P6_3/mmc", "property": "relaxed structure and formation energy", "method": {"name": "r²SCAN", "program": "dft", "known_error": "On alloys and other crystals with few anions or none in our tests, it missed measured formation enthalpies by 0.05 eV per atom and volumes by 1.5% on average. Its competing phases and elements may have used any of our builds. Put on one zero, their energies agreed within 0.13 meV per atom in nine of ten, but about one magnetic run in fifty ended in another state."}, "notes": ["A learned potential took the relaxation's first steps, and DFT finished it. No distortion of lower symmetry was looked for, except any that an order of spins or orbitals brings, so the crystal may be unstable against one.", "The hull is built from a list of measured and predicted phases of these elements, in the same method. Most of those were relaxed by a learned potential and then loosely by DFT, which in a few left the potential's cell as it was.", "In our tests the cohesive energies of 22 transition metals missed by 0.4 eV per atom on average, and a compound carries its elements' errors in proportion.", "The states at the Fermi level are averaged over about 0.1 eV."], "structure": {"cell": {"a": 4.855, "c": 5.499}, "sites": [["Sr", "2c", "1/3", "2/3", 0.25], ["Pd", "2a", 0, 0, 0]], "relaxed_in": "r²SCAN", "before_relaxation": {"source": "a calculated one from the Alexandria database", "space_group": "P6_3/mmc", "cell": {"a": 4.899, "c": 5.534}, "sites": [["Sr", "2c", "1/3", "2/3", 0.25], ["Pd", "2a", 0, 0, 0]]}}, "values": {"formation_energy_eV_per_atom": -0.59, "energy_above_hull_meV_per_atom": 16, "cohesive_energy_eV_per_atom": 3.54, "band_gap_eV": 0.0, "states_at_fermi_level_per_eV_per_atom": 0.41, "unenhanced_sommerfeld_coefficient_mJ_per_K2_per_mol_of_atoms": 0.98, "density_g_per_cm3": 5.74, "volume_Å3_per_atom": 28.06, "magnetic_order": "none", "dimensions_of_bonding": 3, "is_polar": false, "nearest_neighbours_Å": {"Pd–Pd": 2.75, "Sr–Pd": 3.12}, "neighbours": {"Sr": "6 Pd at 3.12 Å and 6 Sr at 3.93 Å", "Pd": "2 Pd at 2.75 Å (180° apart) and 6 Sr at 3.12 Å"}, "lowest_mixture_of_other_formulas": [{"formula": "Sr5Pd4", "space_group": "Pnma", "share_of_atoms": 0.643, "formation_energy_eV_per_atom": -0.564, "structure_is_by_analogy": true}, {"formula": "Sr2Pd3", "space_group": "Cmce", "share_of_atoms": 0.357, "formation_energy_eV_per_atom": -0.644, "structure_is_from": "OQMD"}], "energy_above_that_mixture_meV_per_atom": 3}, "notes_on_the_results": {"notes": ["The formation energy is relative to fcc Sr (ferromagnetic in r²SCAN, unlike the real metal; the moments lower that metal by about 8 meV per Sr atom) and fcc Pd (ferromagnetic in r²SCAN, unlike the real metal; the moments lower that metal by about 10 meV per Pd atom).", "The crystal lies 16 meV per atom above another structure of this formula, one from the Materials Project in space group Cmcm. That structure has a formation energy of −0.606 eV per atom and 27.2 Å³ per atom, and is listed with 4 atoms in its primitive cell. On its own mesh of k-points, that structure's gap is zero in r²SCAN. The Materials Project or the COD lists a sample in that space group.", "The relaxed crystal is itself among the listed phases, one built by analogy with a form of BaPd.", "No lower state came from starting with parallel spins."]}, "run_times": {"relaxation_and_ground_state": ["The learned potential PET-MAD, first guess at the structure, which DFT may not use (4 atoms): 15 s on 4 vCPUs (AMD EPYC).", "r²SCAN single point, 4 runs (4 atoms): from 6 s (5×5×5 k-mesh, spin-polarised) to 10 s (448 k-points, spin-polarised, light settings) on 4 vCPUs, summing to 32 s.", "r²SCAN relaxation (4 atoms, 448 k-points, 4 steps): 14 s on 4 vCPUs (Intel Xeon).", "r²SCAN relaxation (4 atoms, 2,352 k-points, 4 steps): 10 s on 16 vCPUs (AMD EPYC).", "r²SCAN single point with band energies (4 atoms, 448 k-points, bands at 176 k-points): 7 s on 4 vCPUs (AMD EPYC).", "Together these used 7.2 vCPU-minutes."]}}